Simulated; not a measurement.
{"about": "The threshold displacement energy is the least kinetic energy that one atom of a crystal has to be given for a defect to be left behind. It decides which ions and electrons damage the crystal in plasma etching, ion implantation and electron microscopy, and it depends strongly on the direction of the kick.", "case": "Ga, bonded to 4 Sb, in GaSb (zinc blende structure), kicked in one direction (about 3° off [−1 −1 −1], 68° from pointing at a bonded neighbour)", "series": ["Displacing Ga, bonded to 4 Sb, in GaSb (zinc blende structure), as the kick's direction (indexed in cubic axes) changes", "Displacing an atom A, bonded to 4 X, in crystals AX of the zinc blende structure, with the kick's direction fixed (about 3° off [−1 −1 −1], 68° from pointing at a bonded neighbour), as the crystal changes"], "method": "Born–Oppenheimer molecular dynamics in r²SCAN, in VASP (plane waves to 300 eV, the PAW files Ga, Sb, one mean-value k-point, no spin, and Gaussian smearing of 0.1 eV), in a cell of 144 atoms at the lattice constants of r²SCAN. One atom of the relaxed crystal is given the kick, and our own velocity Verlet integrator moves the atoms on VASP's forces. Friction on the half of the atoms that lie farthest from the kick stands in for the rest of the crystal. A trajectory ends once every atom is back on a site of its own element, though not necessarily its first one, or once the damage has stopped changing. What is left is then relaxed, and counts as damage if an atom is still out of place and the cell lies over 0.5 eV above the perfect one. The kick is raised in strides of 20%, or more while no atom gets far, and the first stride that leaves damage is halved. Where an atom first went over 1.8 bonds and came back, at under two thirds of the threshold, the kicks 9.5% on either side are tried too.", "limits": "The nuclei are classical and start at rest, with no thermal or zero-point motion, which would blur the threshold. The electrons stay in their lowest state without spin, so excited states and doping play no part. The cell as a whole is neutral, though a vacancy and an interstitial in it can take opposite charges. Damage counts as lasting if it's still there at the end, however small the barrier to its healing, so much of it may not survive at room temperature. A stronger kick doesn't always leave more damage, and a narrow window of damage can be missed between the kicks that were tried, or below them.", "tests_of_the_method": "The cell's size, the friction and the rules for ending a trajectory were tested without DFT, on 180 thresholds in eight classical models of Si, diamond, SiC, GaN, CdTe, quartz and MgO, against longer runs in cells of about 4,000 atoms with no friction, and with the damage relaxed in both. Of the thresholds for any damage, 60% were the same and 86% within 20%, but 8% differed by over a factor of 1.5, and those for a vacancy and an interstitial did about as well. In the same models a search in steps of 9.5% found a lower window of damage in a tenth of the cases, a median 30% lower. The PAW files' errors at short range are from two free atoms' energy in r²SCAN, in VASP at 400 eV, less that with all electrons, in PySCF. Of 24 relaxed vacancy–interstitial pairs that were drawn at random (in Al2O3, AlN, GaAs, Ge, MgO, Si3N4, SiC, SiGe, SiO2), and run for 0.5 ps at about 250 K, 24 lasted. ", "lab_check": "In tetrahedral semiconductors this method passed its check against measurements. It sets r²SCAN's least threshold for a vacancy and an interstitial, over 10 to 16 directions, against one study's least threshold for each atom, as measured by irradiation with electrons: Si in Si, 10.4 against 12.9 eV (−19%, Loferski and Rappaport, Phys. Rev. 111, 432 (1958)); Ge in Ge, 9.52 against 14.5 eV (−34%, Loferski and Rappaport, Phys. Rev. 111, 432 (1958)); C in diamond, 31.1 against 35 eV (−11%, Phys. Rev. B 14, 3690 (1976)); C in SiC (3C), 18 against 21 eV (−14%, Limoge, C. R. Physique 9, 370 (2008)); As in GaAs, 10.4 against 10 eV (+4%, Barry et al., IEEE Trans. Nucl. Sci. 37, 1726 (1990)); P in InP, 10.4 against 8 eV (+30%, Massarani and Bourgoin, Phys. Rev. B 34, 2470 (1986)); Ga in GaN, 23.7 against 19 eV (+25%, IEEE Trans. Nucl. Sci. (2002)). The median error is 19%, against a pass mark of 25%. Of the 13 pairs whose measured values differ by a factor of 1.5 or more, 11 are in the right order, against a mark of 80%, and the error in their log ratios is 32% of those ratios' size, against a mark of 50%. Our rule for an empty site was changed after InP's first results had been seen. That is 7 of the 14 atoms that were planned, and the rest were left out for their cost and their little use in chips. Indium in InP wasn't among them, as its two measurements disagree (3 to 4 eV, and 6.7), but our 10.4 eV is at least 55% over both, and with 6.7 the pairs' order would just miss its mark. Our damage may be among any element and has to last only a picosecond or less, whereas a measurement is put down to one element, and sees only defects that last far longer.", "crystal_in_r²SCAN": {"name": "GaSb (zinc blende structure)", "axes_in_which_directions_are_indexed_Å": {"a": [6.133, 0.0, 0.0], "b": [0.0, 6.133, 0.0], "c": [0.0, 0.0, 6.133]}, "volume_per_atom_Å³": 28.84, "masses_Da": {"Ga": 69.72, "Sb": 121.76}, "shortest_distance_between_the_supercell's_images_Å": 17.9, "the_struck_atom's_bonds_Å": {"Sb": [2.66, 2.66, 2.66, 2.66]}, "the_struck_atom's_Bader_charge": 0.31, "mean_Bader_charges": {"Ga": 0.31, "Sb": -0.31}}, "direction": {"name": "about 3° off [−1 −1 −1], 68° from pointing at a bonded neighbour", "unit_vector": [-0.579, -0.539, -0.612], "atoms_near_its_line": [{"element": "Sb", "ahead_Å": 0.77, "aside_Å": 2.54}, {"element": "Sb", "ahead_Å": 0.88, "aside_Å": 2.51}, {"element": "Sb", "ahead_Å": 1.0, "aside_Å": 2.46}, {"element": "Ga", "ahead_Å": 3.53, "aside_Å": 2.52}, {"element": "Ga", "ahead_Å": 3.65, "aside_Å": 2.34}, {"element": "Sb", "ahead_Å": 4.43, "aside_Å": 2.5}, {"element": "Sb", "ahead_Å": 4.53, "aside_Å": 2.31}]}, "threshold_displacement_energy_in_r²SCAN": {"for_any_lasting_damage": {"eV": 6.04, "between_eV": [5.76, 6.31]}, "for_a_vacancy_and_an_interstitial": {"eV": 6.04, "between_eV": [5.76, 6.31]}, "about": "Each is the middle of the two kicks that it lies between. The second needs an empty site: one that is left over when as many sites as possible are each given an atom of their own, within 0.8 of their shortest bond, or 0.65 for an atom of another element that has a nearer site. The second is usually sought up to three times the first, or 153 eV. The first also counts switched bonds and swapped atoms, if they cost over 0.5 eV. Either counts damage among any of the crystal's elements, and not only the struck one."}, "kicks_tried_in_r²SCAN": [{"kick_eV": 5.76, "outcome": "no damage: the crystal healed", "farthest_move_of_the_struck_atom_Å": 3.6, "most_kinetic_energy_of_another_atom_eV": 1.7, "fs": 534, "steps": 93, "drift_in_energy_as_percent_of_the_kick": -0.4}, {"kick_eV": 6.31, "outcome": "damage (empty sites: 1 Ga; atoms between sites or sharing one: 1 Ga)", "farthest_move_of_the_struck_atom_Å": 5.44, "most_kinetic_energy_of_another_atom_eV": 0.2, "stored_energy_eV": 4.08, "fs": 815, "steps": 125, "drift_in_energy_as_percent_of_the_kick": 0.1}, {"kick_eV": 6.91, "outcome": "damage (empty sites: 1 Ga; atoms between sites or sharing one: 1 Ga)", "farthest_move_of_the_struck_atom_Å": 5.38, "most_kinetic_energy_of_another_atom_eV": 0.2, "stored_energy_eV": 4.07, "fs": 613, "steps": 100, "drift_in_energy_as_percent_of_the_kick": 0.2}], "course_of_the_weakest_damaging_kick_in_r²SCAN": {"kick_eV": 6.31, "columns": ["fs", "the struck atom's distance from its site, Å", "its kinetic energy, eV", "the cell's potential energy, eV"], "rows": [[5.19, 0.22, 6.16, 0.15], [7.91, 0.33, 6.01, 0.3], [13.47, 0.55, 5.63, 0.68], [19.22, 0.77, 5.24, 1.05], [28.25, 1.11, 4.7, 1.54], [41.08, 1.55, 4.02, 2.15], [58.81, 2.11, 3.11, 2.99], [88.66, 2.88, 1.8, 4.18], [132.8, 3.61, 0.46, 5.04], [192.8, 4.03, 0.07, 5.14], [290.3, 4.29, 0.02, 5.32], [440.3, 5.06, 0.41, 4.71], [650.3, 5.35, 0.01, 4.66]], "highest_potential_energy": {"eV": 5.48, "as_percent_of_the_kick": 87, "fs": 252.8, "the_struck_atom's_distance_from_its_site_Å": 4.21}, "most_kinetic_energy_of_another_atom": {"element": "Sb", "eV": 0.25, "fs": 507.8}, "closest_approaches_Å": {"Ga–Ga": 2.68, "Ga–Sb": 2.47, "Sb–Sb": 3.44}, "error_of_the_PAW_files_for_two_free_atoms_that_close_as_percent_of_the_kick": "No two atoms came within the range that was tested."}, "what_it_leaves_in_r²SCAN": {"kick_eV": 6.31, "the_struck_atom_ends": "between sites, 5.2 Å from its start", "empty_sites": [{"element": "Ga", "from_the_struck_atom's_site_Å": 0.0}], "atoms_out_of_place": 1, "those_atoms": [{"atom": "the struck Ga (number 0)", "moved_Å": 5.21, "nearest_site": "Sb", "from_that_site_Å": 2.61, "from_the_nearest_empty_site_or_its_periodic_image_Å": 5.21, "neighbours_Å": [["Sb", 2.76], ["Sb", 2.76], ["Sb", 2.76], ["Sb", 2.79]]}], "atoms_that_took_a_like_atom's_site": 0, "stored_energy_eV": 4.08, "stored_as_percent_of_the_kick": 65}, "energies_by_method": {"about": "Single points in VASP, without spin, on the r²SCAN structures from the kick of 6.31 eV, each less the perfect cell's energy in the same method. They show how far the methods agree on the energies behind the threshold, and aren't thresholds themselves.", "potential_energy_of_its_highest_frame": {"r²SCAN": {"eV": 5.48}, "PBEsol": {"eV": 4.43, "percent_over_r²SCAN": -19.0}, "RPBE": {"eV": 4.27, "percent_over_r²SCAN": -22.1}, "HSE06": {"eV": 5.91, "percent_over_r²SCAN": 8.0}, "with_other_settings": {"r²SCAN on four k-points": {"eV": 5.5, "percent_over_r²SCAN": 0.4}}, "the_methods_agree_on_its_sign": true}, "energy_stored_in_the_relaxed_damage": {"r²SCAN": {"eV": 4.08}, "PBEsol": {"eV": 3.18, "percent_over_r²SCAN": -22.0}, "RPBE": {"eV": 3.14, "percent_over_r²SCAN": -22.9}, "HSE06": {"eV": 4.66, "percent_over_r²SCAN": 14.3}, "with_other_settings": {"r²SCAN on four k-points": {"eV": 4.01, "percent_over_r²SCAN": -1.6}}, "the_methods_agree_on_its_sign": true}, "spin": "In r²SCAN, a start from parallel moments on the atoms around the damage finds no lower state with spin."}, "projectiles_from_r²SCAN's_threshold_for_any_damage": {"about": "The least energy with which each could hand a free atom of this element 6.04 eV, in one head-on collision. These aren't a real ion's thresholds: it loses energy on its way in and pushes on several atoms at once, but in a compound can hand on more by way of another element's atom.", "ions_eV": {"H": 107.0, "He": 29.4, "B": 13.0, "F": 8.97, "Ar": 6.52, "As": 6.05, "Xe": 6.67}, "electron_keV": 165.0}, "structures": {"about": "Lengths are in Å, positions are Cartesian, and atoms are counted from 0.", "primitive_cell": {"symbols": ["Ga", "Sb"], "cell": [[0.0, 3.0667, 3.0667], [3.0667, 0.0, 3.0667], [3.0667, 3.0667, 0.0]], "positions": [[3.0667, 0.0, 3.0667], [1.5333, 1.5333, 1.5333]]}, "struck_atom_of_the_primitive_cell": 0, "supercell_in_primitive_vectors": [[-5, 2, 2], [-2, 5, -1], [2, 1, -5]], "struck_atom_of_the_supercell": {"number": 0, "starts_at": [18.4, -12.267, 0.0]}, "supercell_after_the_kick_of_6.31_eV": {"symbols": ["Ga", "Sb", "Ga", "Sb", "Ga", "Sb", "Ga", "Sb", "Ga", "Sb", "Ga", "Sb", "Ga", "Sb", "Ga", "Sb", "Ga", "Sb", "Ga", "Sb", "Ga", "Sb", "Ga", "Sb", "Ga", "Sb", "Ga", "Sb", "Ga", "Sb", "Ga", "Sb", "Ga", "Sb", "Ga", "Sb", "Ga", "Sb", "Ga", "Sb", "Ga", "Sb", "Ga", "Sb", "Ga", "Sb", "Ga", "Sb", "Ga", "Sb", "Ga", "Sb", "Ga", "Sb", "Ga", "Sb", "Ga", "Sb", "Ga", "Sb", "Ga", "Sb", "Ga", "Sb", "Ga", "Sb", "Ga", "Sb", "Ga", "Sb", "Ga", "Sb", "Ga", "Sb", "Ga", "Sb", "Ga", "Sb", "Ga", "Sb", "Ga", "Sb", "Ga", "Sb", "Ga", "Sb", "Ga", "Sb", "Ga", "Sb", "Ga", "Sb", "Ga", "Sb", "Ga", "Sb", "Ga", "Sb", "Ga", "Sb", "Ga", "Sb", "Ga", "Sb", "Ga", "Sb", "Ga", "Sb", "Ga", "Sb", "Ga", "Sb", "Ga", "Sb", "Ga", "Sb", "Ga", "Sb", "Ga", "Sb", "Ga", "Sb", "Ga", "Sb", "Ga", "Sb", "Ga", "Sb", "Ga", "Sb", "Ga", "Sb", "Ga", "Sb", "Ga", "Sb", "Ga", "Sb", "Ga", "Sb", "Ga", "Sb", "Ga", "Sb"], "cell": [[12.2667, -9.2, -9.2], [12.2667, -9.2, 9.2], [-12.2667, -9.2, 9.2]], "positions": [[15.41, -15.29, -3.02], [17.13, -10.91, -1.31], [18.32, -15.28, 3.02], [17.11, -13.6, 1.36], [18.4, -18.39, 6.13], [16.87, -16.86, 4.6], [21.46, -15.31, 6.13], [19.92, -13.8, 4.58], [18.4, -21.47, 9.2], [16.87, -19.94, 7.66], [12.29, -9.19, -3.06], [10.75, -7.65, -4.58], [12.22, -12.16, 0.11], [10.73, -10.71, -1.53], [15.44, -9.27, -0.06], [13.84, -7.69, -1.51], [12.29, -15.32, 3.08], [10.73, -13.8, 1.56], [15.43, -12.33, 3.0], [13.87, -10.71, 1.56], [12.25, -18.42, 6.14], [10.75, -16.84, 4.61], [15.33, -15.34, 6.14], [13.85, -13.79, 4.58], [18.4, -12.26, 6.11], [16.87, -10.73, 4.58], [12.24, -21.48, 9.19], [10.7, -19.94, 7.67], [15.33, -18.41, 9.18], [13.79, -16.88, 7.66], [18.4, -15.31, 9.19], [16.86, -13.79, 7.66], [12.25, -24.52, 12.25], [10.7, -23.0, 10.72], [9.19, -9.18, 0.0], [7.66, -7.65, -1.54], [6.13, -15.34, 3.08], [4.6, -13.8, 1.54], [9.19, -12.25, 3.08], [7.66, -10.73, 1.53], [12.29, -9.19, 3.07], [10.75, -7.67, 1.53], [6.06, -18.46, 6.19], [4.6, -16.87, 4.61], [9.19, -15.34, 6.15], [7.67, -13.81, 4.6], [12.3, -12.27, 6.12], [10.76, -10.74, 4.6], [15.34, -9.2, 6.12], [13.81, -7.66, 4.61], [9.11, -18.47, 9.23], [7.65, -16.89, 7.66], [12.25, -15.36, 9.19], [10.75, -13.81, 7.65], [15.33, -12.26, 9.19], [13.8, -10.72, 7.67], [9.11, -21.44, 12.19], [7.48, -20.09, 10.57], [12.2, -18.46, 12.2], [10.68, -16.88, 10.72], [3.07, -12.27, 3.06], [1.53, -10.75, 1.51], [6.13, -9.19, 3.07], [4.61, -7.67, 1.51], [9.22, -6.13, 3.07], [7.71, -4.6, 1.5], [3.06, -15.34, 6.13], [1.53, -13.8, 4.59], [6.14, -12.28, 6.14], [4.62, -10.75, 4.59], [9.23, -9.2, 6.13], [7.69, -7.68, 4.59], [6.13, -15.36, 9.2], [4.6, -13.81, 7.67], [9.23, -12.28, 9.21], [7.7, -10.76, 7.66], [12.25, -9.19, 9.2], [10.72, -7.65, 7.67], [6.19, -18.45, 12.22], [4.6, -16.89, 10.74], [9.19, -15.33, 12.27], [7.66, -13.8, 10.73], [12.29, -12.26, 12.28], [10.74, -10.72, 10.75], [9.19, -18.4, 15.32], [7.66, -16.88, 13.79], [3.09, -6.1, 3.01], [1.51, -4.59, 1.51], [6.25, -2.96, 2.99], [4.59, -1.51, 1.51], [-0.01, -12.27, 6.11], [-1.57, -10.75, 4.58], [3.1, -9.26, 6.16], [1.51, -7.69, 4.58], [6.3, -6.08, 6.19], [4.7, -4.52, 4.53], [0.03, -15.35, 9.2], [-1.51, -13.81, 7.66], [3.07, -12.28, 9.21], [1.52, -10.75, 7.67], [6.26, -9.27, 9.31], [4.71, -7.73, 7.75], [9.13, -6.07, 9.13], [7.48, -4.41, 7.87], [3.08, -15.34, 12.26], [1.53, -13.8, 10.75], [6.14, -12.27, 12.28], [4.59, -10.74, 10.76], [9.22, -9.19, 12.29], [7.71, -7.62, 10.78], [6.14, -15.34, 15.32], [4.6, -13.81, 13.8], [9.2, -12.26, 15.34], [7.67, -10.73, 13.81], [6.14, -18.39, 18.38], [4.6, -16.86, 16.86], [3.07, 0.02, 3.07], [1.53, 1.54, 1.53], [-0.05, -6.1, 6.17], [-1.54, -4.58, 4.59], [3.17, -2.94, 6.21], [1.56, -1.52, 4.62], [-3.03, -12.25, 9.18], [-4.59, -10.74, 7.66], [0.02, -9.19, 9.21], [-1.55, -7.67, 7.69], [3.17, -6.07, 9.34], [1.5, -4.52, 7.75], [-0.01, -12.27, 12.28], [-1.52, -10.71, 10.74], [3.06, -9.19, 12.29], [1.55, -7.65, 10.75], [-0.01, -15.33, 15.34], [-1.55, -13.79, 13.83], [3.07, -12.27, 15.33], [1.53, -10.74, 13.81], [3.06, -15.33, 18.4], [1.53, -13.8, 16.86], [-3.07, -6.12, 9.22], [-4.6, -4.6, 7.66], [-3.05, -9.18, 12.28], [-4.61, -7.67, 10.74], [-3.14, -12.34, 15.41], [-4.56, -10.7, 13.84]]}}, "run_times": ["r²SCAN relaxation of the crystal's own cell in VASP (2 atoms): 38 s on 16 vCPUs (AMD EPYC).", "r²SCAN relaxation in VASP (144 atoms): 487 s on 32 vCPUs (AMD EPYC).", "a leg of a r²SCAN trajectory in VASP, 6 runs (144 atoms): 706 to 3,777 s each on 32 vCPUs (AMD EPYC, Intel Xeon).", "r²SCAN relaxation after a trajectory, in VASP, 2 runs (144 atoms): 378 to 528 s each on 32 vCPUs (AMD EPYC).", "single points in VASP (r²SCAN, PBEsol, RPBE), 3 runs (144 atoms): 171 to 202 s each on 32 vCPUs (AMD EPYC).", "single point in VASP (r²SCAN), 4 runs (144 atoms): 235 to 403 s each on 32 vCPUs (AMD EPYC, Intel Xeon).", "single points in VASP (r²SCAN, HSE06), 3 runs (144 atoms): 1,754 to 2,237 s each on 32 vCPUs (AMD EPYC, Intel Xeon).", "r²SCAN single point in VASP, with Bader's charges by critic2 (144 atoms): 167 s on 32 vCPUs (Intel Xeon)."]}